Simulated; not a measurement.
{"formula": "CuMnCrS4", "space_group": "Imma", "property": "orbital make-up of the electronic states", "method": {"name": "r²SCAN, with Löwdin's projections of the states", "program": "our DFT code", "known_error": "In our tests on 61 crystals, our DFT code and VASP agreed within 0.05 eV on a centre and 1 point on a share nine times in ten, but another choice of orbitals often changes a share by 10 to 60% of itself, and typically moves a centre by 0.1 eV, or by 0.3 for an early metal's d and 0.7 for a metal's p."}, "notes": ["Our DFT code projects the states on free atoms' orbitals, made orthogonal by Löwdin's method, and our own script averages over energy, so counts and shares are approximate.", "A shell's centre is the mean energy of the middle 80% of its filled states, over all its element's atoms, and its marks are the means around their 10% and 90% points. Its count includes its share of the bonds, so a formally empty shell has one too.", "Energies are from the Fermi level, and states are counted down to −12 eV, or −17 for Cr 3d and S 3p. A shell may have gaps between its marks, so its centre is a mean and needn't be a level. Weight in a distant band can pull a mark far out, and the centre too.", "Densities of states are of both spins, and are converged to about 5%, except beside narrow peaks and in dips. Those at the Fermi level are averaged over about 0.1 eV, so beside a steep edge they take in its tail.", "The rest of the states lies in shells that aren't named, such as most elements' outer s, or in no orbital, as between the atoms. Most metals' empty p shells aren't projected on, so their neighbours' counts and shares take in part of that weight.", "The remaining notes are on the crystal's structure and ground state.", "Without a U, r²SCAN can turn an insulating sulfide or selenide with moments into a metal, as r²SCAN did GaV₄S₈ in our tests, though most such metals had no gap in HSE06 either.", "r²SCAN can give a metal moments that are too large, or that the real one lacks, and can choose the wrong order."], "values": {"filled_shells": {"Cu 3d": {"electrons_per_atom": 9.6, "centre_eV": -2.4, "lower_mark_eV": -4.3, "upper_mark_eV": -1.1}, "Mn 3d": {"electrons_per_atom": 5.2, "centre_eV": -3.84, "lower_mark_eV": -5.4, "upper_mark_eV": -2.0}, "Cr 3d": {"electrons_per_atom": 4.7, "centre_eV": -2.56, "lower_mark_eV": -6.0, "upper_mark_eV": -1.0}, "S 3p": {"electrons_per_atom": 4.7, "centre_eV": -3.75, "lower_mark_eV": -5.8, "upper_mark_eV": -1.2}}, "states_at_the_fermi_level_per_eV_per_atom": 0.19, "mean_states_per_eV_per_atom_in_ranges_from_the_fermi_level": {"−1.5 to 0 eV": 0.58, "−0.3 to 0 eV": 0.22, "0 to 0.3 eV": 0.17, "0 to 1.5 eV": 0.4}, "shares_at_the_fermi_level_percent": {"S 3p": 58, "Cu 3d": 17, "Mn 3d": 15, "Cr 3d": 5, "the rest": 6}, "states_at_the_fermi_level_per_eV_per_atom_of_its_element": {"Cu 3d": 0.23, "Mn 3d": 0.2, "Cr 3d": 0.064, "S 3p": 0.2}}, "structure": {"cell": {"a": 6.982, "b": 6.958, "c": 9.808}, "sites": [["Cu", "4e", 0, 0.25, 0.6218], ["Mn", "4c", 0.25, 0.25, 0.25], ["Cr", "4a", 0, 0, 0], ["S", "8h", 0, 0.0161, 0.2442], ["S", "8i", 0.2339, 0.25, 0.0091]], "relaxed_in": "r²SCAN", "starting_structure": "a calculated one from the Alexandria database"}, "ground_state": {"method": "r²SCAN", "program": "our DFT code", "energy_above_hull_meV_per_atom": 0, "magnetic_order": "ferromagnetic"}, "notes_on_the_results": {"notes": ["Within 1.5 eV of the Fermi level the density of states, per eV and atom and averaged over about 0.1 eV, is highest (1.22) at −1.30 eV. Within 1.5 eV of the Fermi level it is lowest (0.16) at +0.25 eV."]}, "run_times": {"this_property": ["Our DFT code, r²SCAN single point with density of states (14 atoms, 7×7×7 k-mesh, 13×13×13 k-mesh for the density of states, spin-polarised): 98 s on 16 vCPUs (AMD EPYC)."]}}